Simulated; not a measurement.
{"formula": "BiSb3Te6", "space_group": "R3m", "property": "Seebeck coefficient against doping and temperature", "of": {"carriers": "electrons"}, "method": {"name": "Boltzmann equation at a constant relaxation time, on r²SCAN's bands with spin–orbit coupling and without rVV10", "program": "The DFT code and BoltzTraP2 26.3.1", "known_error": "In our tests on six undoped semimetals at 300 K, it had the wrong sign in four, and missed the measured coefficients by 9 to 177 μV/K. In later tests with the DFT code on ScAs and WSi₂, whose bands overlap by over 1 eV, it had the right signs, and missed their small coefficients by up to 7 μV/K. In our tests on 18 doped crystals with gaps under 1 eV in r²SCAN, it missed 76 measured coefficients by 24 μV/K in the median, and nine in ten by under 100. Our checks add no k-points between the lines that a note describes, so a value can occasionally be off by several times what they show, above all where many bands cross near an edge, as in a supercell."}, "notes": ["Each mass is that of one parabolic band with as many electrons and the same conductivity or Seebeck coefficient. Those are of the electrons alone, and count the undoped crystal's own among them.", "The values without an axis are for grains of all orientations side by side.", "While one sign of carrier conducts, the coefficient depends on how the relaxation time changes with energy, and not on its length. The second set of values has scattering in proportion to the density of states, which in doped crystals missed measurements by more, nearly always falling short, and sometimes had the wrong sign.", "Doping only moves the Fermi level in the static crystal's bands, which is crude at 10²¹ per cm³. Phonon drag and polarons are left out, and whether the crystal can be so doped or so heated isn't calculated.", "The remaining notes are on the crystal's structure and ground state.", "The ground state's two gaps alone don't show whether spin–orbit coupling has inverted the bands.", "Without spin–orbit coupling, the gap in r²SCAN+rVV10 of a compound of Pb, Bi or Po can be far wider than the real one, as it is in PbTe and Bi₂Te₃.", "With spin–orbit coupling a gap in r²SCAN+rVV10 is usually too narrow, unless the bands are inverted, so it needn't be nearer the real one than the gap without."], "caution": "Some of these results are doubtful; see the notes after them.", "values": {"net_doping_per_cm3": [1e+18, 1e+19, 1e+20, 1e+21], "seebeck_coefficient_microvolt_per_K": {"300 K": [66, -163, -58, null], "600 K": [78, 6, -102, null], "900 K": [47, 25, -105, -93]}, "seebeck_coefficient_with_scattering_by_density_of_states_microvolt_per_K": {"300 K": [-38, -117, -33, null], "600 K": [-51, -78, -57, null], "900 K": [-55, -61, -64, 19]}, "seebeck_coefficient_by_axis_microvolt_per_K": {"a": {"300 K": [38, -168, -60, null], "600 K": [50, -20, -103, null], "900 K": [22, 1, -110, -82]}, "c": {"300 K": [237, -101, -37, null], "600 K": [238, 193, -86, null], "900 K": [194, 180, null, null]}}, "conductivity_over_relaxation_time_1e18_per_ohm_m_s": {"300 K": [0.41, 0.99, 8.2, null], "600 K": [2.6, 2.6, 7.7, null], "900 K": [5.7, 5.6, 8.0, 41]}, "conductivity_over_relaxation_time_by_axis_1e18_per_ohm_m_s": {"a": {"300 K": [0.53, 1.4, 12, null], "600 K": [3.3, 3.4, 11, null], "900 K": [7.3, 7.3, 11, 52]}, "c": {"300 K": [0.18, 0.23, 1.4, null], "600 K": [1.1, 0.94, 1.3, null], "900 K": [2.5, 2.3, 1.9, null]}}, "undoped_seebeck_coefficient_microvolt_per_K": {"300 K": 152, "600 K": 86, "900 K": 50}, "undoped_seebeck_coefficient_with_scattering_by_density_of_states_microvolt_per_K": {"300 K": 16, "600 K": -48, "900 K": -55}, "undoped_seebeck_coefficient_by_axis_microvolt_per_K": {"a": {"300 K": 126, "600 K": 58, "900 K": 25}, "c": {"300 K": 290, "600 K": 241, "900 K": 195}}, "undoped_conductivity_over_relaxation_time_1e18_per_ohm_m_s": {"300 K": 0.44, "600 K": 2.6, "900 K": 5.7}, "undoped_conductivity_over_relaxation_time_by_axis_1e18_per_ohm_m_s": {"a": {"300 K": 0.55, "600 K": 3.3, "900 K": 7.3}, "c": {"300 K": 0.21, "600 K": 1.2, "900 K": 2.5}}, "undoped_carriers_of_each_sign_per_cm3": {"300 K": 1.6e+18, "600 K": 1.3e+19, "900 K": 3.7e+19}, "fermi_level_above_the_conduction_band_bottom_eV": {"300 K": [-0.03, 0.02, 0.17, null], "600 K": [-0.01, 0.01, 0.16, null], "900 K": [0.02, 0.03, 0.13, 0.47]}, "conductivity_mass_in_electron_masses": {"300 K": [0.29, 0.3, 0.34, null], "600 K": [0.33, 0.33, 0.37, null], "900 K": [0.38, 0.38, 0.42, 0.69]}, "seebeck_mass_in_electron_masses": {"300 K": [0.39, 0.4, 0.43, null], "600 K": [0.42, 0.42, 0.43, null], "900 K": [0.46, 0.46, 0.49, 1.1]}, "highest_power_factor_over_relaxation_time_1e10_W_per_m_K2_s": {"300 K": 5.2, "600 K": 20, "900 K": 36}, "doping_at_that_power_factor_per_cm3": {"300 K": 9e+20, "600 K": 1e+21, "900 K": 1e+21}, "seebeck_coefficient_at_that_power_factor_microvolt_per_K": {"300 K": -37, "600 K": -70, "900 K": -93}, "with_a_coefficient_of_at_least_100_microvolt_per_K": {"highest_power_factor_over_relaxation_time_1e10_W_per_m_K2_s": {"300 K": 3.6, "600 K": 8.0, "900 K": null}, "doping_at_that_power_factor_per_cm3": {"300 K": 3e+19, "600 K": 1e+20, "900 K": null}, "seebeck_coefficient_at_that_power_factor_microvolt_per_K": {"300 K": -114, "600 K": -101, "900 K": null}}, "gap_of_these_bands_eV": 0.08}, "structure": {"cell": {"a": 4.31, "c": 62.267}, "sites": [["Bi", "3a", 0, 0, 0], ["Sb", "3a", 0, 0, 0.1034], ["Sb", "3a", 0, 0, 0.4999], ["Sb", "3a", 0, 0, 0.6017], ["Te", "3a", 0, 0, 0.1937], ["Te", "3a", 0, 0, 0.2999], ["Te", "3a", 0, 0, 0.4097], ["Te", "3a", 0, 0, 0.6949], ["Te", "3a", 0, 0, 0.8017], ["Te", "3a", 0, 0, 0.9081]], "relaxed_in": "r²SCAN+rVV10", "starting_structure": "a calculated one from the Materials Project"}, "ground_state": {"method": "r²SCAN+rVV10", "program": "dft", "energy_above_hull_meV_per_atom": 0, "magnetic_order": "none"}, "notes_on_the_results": {"notes": ["The undoped crystal's own electrons and holes change the coefficient by 10 μV/K or more up to 10¹⁹ per cm³ at 300 K, up to 10¹⁹ at 600 K and up to 10²⁰ at 900 K, and the second set's often at heavier doping and lower temperature too. Those values, of which some even have their sign reversed, hang on the gap, and on giving electrons and holes the same relaxation time. r²SCAN usually makes a gap too narrow. HSE06 gives these bands a gap of 0.13 eV.", "The bands have a gap of 0.08 eV, against a gap of 0.40 eV without spin–orbit coupling. A narrow gap or an overlap can change much with the method, and these results with it.", "The sums count the calculated bands' states within 1.2 eV of the band edges, with BoltzTraP2's limit on the Fermi function's argument (fd._FD_XMAX) set to 60. For the second set, our script finds the mean squared velocity at each energy in bins of 0.005 meV, on up to eight randomly shifted k-meshes.", "BoltzTraP2 interpolated the bands from 1,699 k-points that symmetry leaves distinct, and misses further points near the edges by about 1 meV. The crystal's lattice planes lie up to 20.8 Å apart, so each k-point near a band edge was put on a line of 16 across the zone, at right angles to those planes. As a check, the sums were repeated with lines of half as many, and with a Fourier series that is smoother from one line to the next, and on a coarser mesh of the interpolated bands, each time with other random shifts. That changes the given tables of Seebeck coefficients and conductivities by 4% or less, with a coefficient's size taken as at least 86 μV/K and at most 500. Any that it changes by over 5%, or doesn't give, is null, as is an axis's coefficient wherever its conductivity is. So is any mass or power factor that rests on one, or itself changes by over 10%, or whose best doping isn't settled.", "The undoped values hang on the gap, and the coefficient above all on the assumption that electrons and holes have the same relaxation time. At 600 and 900 K the two sets disagree even in its sign, so the bands alone don't settle it.", "A Seebeck coefficient is also null where the Fermi level would lie over 0.5 eV beyond the gap, which wasn't calculated.", "The highest power factor is sought among the dopings of 10¹⁷ to 10²¹ per cm³ that give the coefficient the carriers' own sign, and leave the Fermi level within 0.5 eV of the gap. At 300, 600 and 900 K it is still rising at one of those limits. At 300, 600 and 900 K its coefficient is under 100 μV/K in size, so the carriers' own conduction of heat would leave a poor thermoelectric."]}, "run_times": {"this_property": ["r²SCAN single point, 2 runs (10 atoms): 10 s (49 k-points) and 19 s (169 k-points) on 4 vCPUs (AMD EPYC).", "r²SCAN single point with band energies, 2 runs (10 atoms, 100 k-points): 12 s (bands at 3 k-points) and 29 s (bands at 48 k-points) on 4 vCPUs (AMD EPYC).", "r²SCAN+SOC single point with band energies, 11 runs (10 atoms, 64 k-points): from 30 s (bands at 21 k-points) to 5.9 min (bands at 214 k-points) on 16 vCPUs, summing to 34 min.", "BoltzTraP2, band interpolation and Boltzmann transport, 4 runs (10 atoms, 26 bands): from 66 s (855 irreducible k-points) to 2.4 min (1,699 irreducible k-points) on 4 vCPUs (AMD EPYC), summing to 7.1 min.", "Together these used 9.5 vCPU-hours."]}}